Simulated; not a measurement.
{"formula": "In(NH3)2F3", "space_group": "C2/m", "property": "effective masses", "method": {"name": "r²SCAN+rVV10 without spin–orbit coupling or phonons, as the bare bands' conductivity masses, averaged over each edge's carriers at 300 K", "program": "The DFT code and BoltzTraP2 26.3.1", "known_error": "In our tests against HSE06 with spin–orbit coupling, r²SCAN's mean masses were 8% off for the electrons of 12 semiconductors and 13% off for the holes of nine, which were mostly too light."}, "notes": ["A carrier's mass is the harmonic mean over directions.", "The distance to the next band is the least at one k-point, among the states within 0.1 eV of the edge.", "Coordinates of k are in the reciprocal axes of the conventional cell.", "The remaining notes are on the crystal's structure and ground state.", "The gap in r²SCAN+rVV10 is typically 20 to 30% too narrow, by our tests."], "values": {"electron_mass_mₑ": 0.49, "electron_masses_by_direction_mₑ": {"at 3° from the normal to the bc plane": 0.42, "across that direction": 0.54}, "electron_density_of_states_mass_mₑ": 0.49, "effective_density_of_conduction_states_at_300_K_per_cm3": 8.6e+18, "conduction_bottom_at": "Γ", "distance_to_the_next_conduction_band_eV": 3.52, "hole_mass_mₑ": 2.1, "hole_masses_by_direction_mₑ": {"at 12° from the normal to the bc plane": 1.1, "at 12° from c": 2.1, "along b": 12}, "hole_density_of_states_mass_mₑ": 5.7, "effective_density_of_valence_states_at_300_K_per_cm3": 3.4e+20, "valence_top_at": "near k = (0, 0.4, 0.5)", "distance_to_the_next_valence_band_eV": 0.71}, "structure": {"cell": {"a": 9.814, "b": 4.257, "c": 6.966, "beta": 130.63}, "sites": [["In", "2a", 0, 0, 0], ["N", "4i", 0.2928, 0, 0.3019], ["H", "4i", 0.3333, 0, 0.4784], ["H", "8j", 0.1506, 0.3059, 0.7098], ["F", "2b", 0, 0.5, 0], ["F", "4i", 0.0315, 0, 0.7329]], "relaxed_in": "r²SCAN+rVV10", "starting_structure": "a calculated one, made by putting other elements into a structure from the Materials Project or the Crystallography Open Database and relaxing it with the learned potential PET-OMat"}, "ground_state": {"method": "r²SCAN+rVV10", "program": "dft", "energy_above_hull_meV_per_atom": 0, "magnetic_order": "none"}, "run_times": {"this_property": ["r²SCAN+rVV10 single point with band energies, 5 runs (12 atoms, 96 k-points): from 4 s (bands at 320 k-points) to 11 s (bands at 266 k-points) on 16 vCPUs, summing to 39 s.", "r²SCAN+rVV10 single point with band energies (12 atoms, 96 k-points, bands at 1 k-point): 4 s on 4 vCPUs (AMD EPYC).", "BoltzTraP2, band interpolation and Boltzmann transport (12 atoms, 2 bands, 671 irreducible k-points): 9 s on 4 vCPUs (AMD EPYC).", "Together these used 11 vCPU-minutes."]}}